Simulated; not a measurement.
{"step": "CH3OH* + Br* → CH3O* + HBr*", "face": "Mo(111)", "about": "Part of a network of reactions for the thermal atomic layer deposition of Mo on itself. The slab was cut from the crystal at rev-vdW-DF2's lattice (a = 3.149 Å), and is 9.7 Å thick, with its lowest 50% of atoms held. In rev-vdW-DF2 its surface energy is 8% above that of the lowest face that was tried, (110). In rev-vdW-DF2's tests of this slab with Cl, CO and an adatom, a finer k-mesh than the energies' moved an energy of adsorption by up to 0.03 eV (1.5%), a wider cell (where the site was the same) by 0.010 eV (0.6%), and more held layers by 0.06 eV (3.7%), where the percentages are of those energies' mean size.", "method": "Plane-wave PAW DFT in our DFT code. rev-vdW-DF2 made the structures and vibrations, from starts that learned potentials proposed, and r²SCAN+rVV10, optB88-vdW and RPBE are single points on those structures. optB88-vdW is close kin to rev-vdW-DF2, so their agreement shows little, and RPBE has no dispersion, so it binds large fragments too weakly. A star marks what is adsorbed. Each fragment is alone in its cell on a clean face, where a film that grows is crowded and rough. Energies are electronic, with no zero-point energy unless they say so. The slab is Mo84, with its lowest 42 atoms held, in a cell of 1.20 nm² by 27.5 Å, with a dipole correction. Its k-mesh is 2×2 shifted for structures and 3×3 shifted for energies, which are extrapolated from a Gaussian smearing of 0.2 eV. Each energy had a search for lower electronic states. rev-vdW-DF2's also tested for a magnet, and the other methods have spin only where it found one. Wavenumbers are with the slab held still, so by the reduced mass the stretch of a bond to one of its atoms is too low, by up to about half where that atom is much the lighter. Reactants and products are each at their lowest found, and apart, from runs that aren't among those timed here. Atoms count as bonded within 1.22 times the sum of their covalent radii plus 0.1 Å, and hollows of different stacking aren't told apart.", "search": "The learned potential PET-MAD began 18 scans and 40 guesses with the bonds half made, and refined the lowest, which it also tried at 24 other places. Another learned potential climbed from 32 copies of the lowest tops. DFT tried 2 of the lowest paths, and a lower one may exist. Moves between sites and conformers are taken to be faster than the step. One calculator jumped between all these structures, which is the likely cause of any warning on its trajectory's energy.", "known_errors": ["Against 15 barriers of small molecules on Ru, Rh, Ir and NiAl, derived from measurements (three are those of functionals that match molecular beams, one of them RPBE), the mean absolute error was 0.41 eV (46% of the mean size) in rev-vdW-DF2, 0.50 (55%) in r²SCAN+rVV10, 0.35 (39%) in optB88-vdW and 0.16 (18%) in RPBE. On average rev-vdW-DF2 put the 7 from the gas 0.56 eV (77%) too low, the 5 splittings on the surface 0.29 eV (31%) too low and the 3 recombinations 0.28 eV (22%) too high. In rev-vdW-DF2, 29 differences between them of over 0.2 eV (0.87 on average) were 58% off, and 86% had the right sign. So rev-vdW-DF2 missed our pass mark (0.2 eV and 25%, with differences under 50% off and 85% right in sign). RPBE met it. Trends between faces are barely tested. No measured case had a halogen, a precursor or a large ligand, or was on Mo or a silicide.", "A random 162 steps were searched again on PET-MAD alone, about three times as hard and from another seed. In rev-vdW-DF2 its top was over 0.1 eV lower (about 14% of a typical barrier) in 24, and that much higher in 11. Only 10 of the lower ones were converged saddles that lead to the products, and those were at most 0.5 eV lower.", "As a test of the program alone, VASP made r²SCAN+rVV10 single points on the same structures for 1099 steps of smaller fragments without spin. Its barriers differed from our DFT code's by a mean 0.004 eV (0.6% of their mean size), and by at most 0.03."], "outcome": "The top is a saddle that was converged on DFT's forces, with a negative curvature along its mode. DFT relaxations from its two sides gave the structures before and after it. Those could stop at 0.05 eV/Å, so either may be a shelf and no true minimum.", "top_above_the_reactants_eV": {"rev-vdW-DF2": 1.51, "r²SCAN+rVV10": 1.75, "optB88-vdW": 1.46, "RPBE": 1.37, "range": "0.38 eV, 25% of their mean size (0.29 eV without RPBE)"}, "reaction_energy_eV": {"rev-vdW-DF2": 1.38, "r²SCAN+rVV10": 1.53, "optB88-vdW": 1.35, "RPBE": 1.43, "range": "0.18 eV, 13% of their mean size (0.18 eV without RPBE)", "signs": "agree"}, "rates": {"about": "By transition-state theory, at kT/h over the highest in free energy of the top and the two sides, with no tunnelling, diffusion or count of equivalent paths. Where two fragments meet, a constant is per site, and is to be multiplied by both coverages. The adsorbate's atoms vibrate harmonically on a rigid slab, with imaginary modes and those under 50 cm⁻¹ raised to that, which understates the entropy of what is loosely bound.", "°C": [200, 300, 400], "forward": {"rev-vdW-DF2_zero_point_change_to_the_top_eV": -0.15, "rev-vdW-DF2_prefactor_over_the_top_at_300_°C_per_s": "3.5e+13", "log10_rate_constant_per_s": {"rev-vdW-DF2": [-1.0, 1.6, 3.4], "r²SCAN+rVV10": [-3.6, -0.5, 1.6], "optB88-vdW": [-0.5, 2.0, 3.8], "RPBE": [-0.9, 1.6, 3.4], "range": [3.1, 2.5, 2.2], "range_without_RPBE": [3.1, 2.5, 2.2]}}, "backward": {"rev-vdW-DF2_zero_point_change_to_the_top_eV": -0.01, "rev-vdW-DF2_prefactor_over_the_top_at_300_°C_per_s": "4.7e+13", "log10_rate_constant_per_s": {"rev-vdW-DF2": [12.3, 12.6, 12.8], "r²SCAN+rVV10": [11.4, 11.8, 12.1], "optB88-vdW": [12.4, 12.7, 12.9], "RPBE": [13.0, 13.1, 13.1], "range": [1.6, 1.3, 1.0], "range_without_RPBE": [1.0, 0.9, 0.8]}}}, "in_rev-vdW-DF2": {"apart": {"CH3OH*": "O to 1 Mo", "Br*": "Br to 3 Mo", "HBr*": "Br to 1 Mo", "CH3O*": "O to 2 Mo"}, "along_the_path": {"before": {"eV_against_the_top_on_the_structures_mesh": -1.31, "parting_O5–H6_Å": 1.0, "forming_H6–Br7_Å": 2.25, "bonded": "O to 1 Mo; Br to 1 Mo"}, "top": {"eV_against_the_top_on_the_structures_mesh": 0.0, "parting_O5–H6_Å": 3.1, "forming_H6–Br7_Å": 1.45, "bonded": "O to 1 Mo; Br to 1 Mo"}, "after": {"eV_against_the_top_on_the_structures_mesh": -0.02, "parting_O5–H6_Å": 3.79, "forming_H6–Br7_Å": 1.47, "bonded": "O to 1 Mo; Br to 1 Mo"}}, "at_the_top": {"bonds_to_the_slab_Å": {"O5–Mo(s)": [1.89], "Br7–Mo(s)": [2.83]}, "own_bonds_Å": {"C1–H2": 1.1, "C1–H3": 1.1, "C1–H4": 1.1, "C1–O5": 1.41, "H6–Br7": 1.45}, "bader_charge_e": -0.56, "bader_charges_e": {"C1": 0.53, "H2": 0.01, "H3": 0.01, "H4": 0.01, "O5": -1.1, "H6": 0.14, "Br7": -0.15}, "work_function_eV": {"clean": 4.27, "with_it": 3.83}, "d_band_centre_of_the_bonded_atoms_when_clean_eV": -0.09, "largest_move_of_a_slab_atom_Å": 0.17, "wavenumbers_cm-1": "182i 15 22 29 42 50 85 172 175 313 443 1078 1119 1126 1412 1426 1431 2298 2891 2953 2960", "structure_Å": "C1 0.00 0.00 3.13; H2 -0.39 -1.03 3.21; H3 0.54 0.25 4.06; H4 -0.85 0.69 3.01; O5 0.87 0.10 2.03; H6 3.39 -1.43 3.00; Br7 3.32 -2.83 2.61; Mo(s) 1.12 0.17 0.17; Mo(s) 4.49 -2.72 0.04"}}, "notes": ["In RPBE the top lies below the reactants or the products, so the barrier is only the rise to the higher of those."], "run_times": ["a search for a fragment's poses with the learned potential PET-MAD (90 atoms): 137 s on 16 vCPUs (AMD EPYC).", "a search for a step's saddles with the learned potential PET-MAD (91 atoms): 1,500 s on 16 vCPUs (Intel Xeon).", "rev-vdW-DF2 search for a saddle and its ends in our DFT code, with the learned potential PET-MAD choosing the steps, 2 runs (91 atoms): 972 to 1,540 s each on 16 vCPUs (AMD EPYC, Intel Xeon).", "rev-vdW-DF2 relaxation of a slab in our DFT code (84 atoms): 71 s on 16 vCPUs (Intel Xeon).", "rev-vdW-DF2 single point on a slab in our DFT code, with a search for lower electronic states, 3 runs (84 to 91 atoms): 73 to 595 s each on 16 vCPUs (AMD EPYC, Intel Xeon).", "r²SCAN+rVV10 single point on a slab in our DFT code, with a search for lower electronic states, 2 runs (84 to 91 atoms): 220 to 280 s each on 16 vCPUs (AMD EPYC).", "optB88-vdW single point on a slab in our DFT code, with a search for lower electronic states, 2 runs (84 to 91 atoms): 70 to 276 s each on 16 vCPUs (AMD EPYC, Intel Xeon).", "RPBE single point on a slab in our DFT code, with a search for lower electronic states, 2 runs (84 to 91 atoms): 80 to 243 s each on 16 vCPUs (AMD EPYC, Intel Xeon).", "searches for saddles and their ends with a learned potential, and not DFT (91 atoms): 42 s on one shared H100.", "rev-vdW-DF2 force constants of an adsorbate by finite differences in our DFT code, 2 runs (91 atoms): 715 to 1,064 s each on 16 vCPUs (AMD EPYC, Intel Xeon)."]}